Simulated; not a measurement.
{"material": "amorphous Ti₄₆Ge₃₃Ta₂₁ oxide", "nominal_atomic_percent": {"Ge": 10.63, "O": 67.79, "Ta": 6.76, "Ti": 14.81}, "how_its_cells_were_made": "The learned potential PET-MAD-S 1.6 cooled 6 melts of about 100 atoms (starting temperature 3100 to 4200 K) at 67 to 92 K/ps, with its pressure corrected to DFT's, to 45% of their starting temperature, and then to 300 K in a few ps. VASP, in r²SCAN+rVV10 without spin, then relaxed each glass's atoms and volume at 0 K. Springs kept the hot anions from pairing. So fast a quench leaves more disorder than a real glass has, and the composition may really crystallise or unmix.", "cell": "Number 2 of 6. One cell's values scatter about the glass's.", "atoms_in_the_cell": {"Ge": 10, "O": 70, "Ta": 8, "Ti": 15}, "structure": {"method": "A learned potential's quench, last relaxed in r²SCAN+rVV10 by our DFT code.", "cubic_cell_side_angstrom": 11.106, "positions_angstrom": {"Ge": [[7.74, 9.92, 7.93], [9.2, 1.54, 8.94], [9.58, 9.93, 10.3], [1.21, 8.47, 9.74], [2.47, 10.12, 7.18], [8.82, 5.62, 2.83], [8.01, 4.21, 10.05], [3.11, 6.09, 8.3], [10.19, 7.07, 5.13], [5.34, 0.1, 1.03]], "O": [[8.34, 7.0, 1.9], [4.19, 5.85, 10.76], [10.73, 2.26, 8.6], [2.3, 1.63, 9.09], [7.03, 4.04, 5.8], [9.76, 1.84, 4.99], [4.28, 2.43, 6.24], [7.99, 2.77, 9.03], [8.61, 5.69, 9.21], [7.98, 9.79, 6.19], [7.33, 6.56, 7.06], [1.53, 4.4, 1.81], [6.94, 7.26, 10.49], [2.32, 2.68, 3.99], [2.67, 5.34, 3.78], [9.56, 3.95, 11.01], [4.11, 2.88, 10.51], [4.34, 10.75, 2.35], [4.28, 0.26, 10.7], [2.81, 4.44, 8.73], [3.15, 2.18, 1.73], [5.7, 9.88, 4.53], [5.18, 7.79, 1.44], [9.53, 8.42, 4.21], [10.42, 5.16, 2.25], [6.89, 1.22, 6.11], [4.8, 6.54, 8.18], [0.19, 9.84, 10.56], [4.75, 4.26, 1.6], [3.95, 10.53, 8.04], [0.04, 7.82, 1.98], [5.05, 5.71, 5.41], [2.17, 9.8, 2.91], [2.2, 8.84, 0.13], [6.33, 4.81, 9.35], [9.02, 5.8, 4.61], [10.5, 10.38, 2.1], [0.17, 4.91, 8.59], [8.77, 10.9, 4.1], [9.03, 0.42, 7.59], [1.75, 0.39, 1.01], [0.79, 0.76, 3.72], [0.63, 6.7, 4.4], [7.0, 2.12, 3.69], [3.05, 9.26, 5.79], [8.87, 8.99, 0.48], [6.74, 0.01, 8.78], [2.5, 6.9, 1.64], [6.39, 8.74, 8.37], [4.89, 3.27, 3.71], [1.52, 3.13, 6.75], [1.35, 9.25, 8.16], [9.04, 9.15, 8.83], [1.73, 0.46, 6.6], [6.96, 7.47, 4.49], [7.46, 4.58, 2.92], [6.93, 3.94, 0.42], [10.91, 7.41, 9.77], [10.28, 2.26, 2.02], [1.14, 2.98, 10.8], [4.47, 8.56, 10.08], [2.55, 6.45, 6.67], [6.19, 1.58, 1.24], [2.39, 7.09, 9.56], [6.34, 9.97, 0.23], [3.37, 0.46, 4.51], [10.23, 7.08, 6.83], [3.86, 7.78, 3.94], [7.6, 9.29, 2.57], [9.2, 0.53, 10.38]], "Ta": [[6.31, 3.2, 2.25], [6.94, 8.18, 0.97], [5.18, 10.11, 9.35], [1.12, 6.18, 2.6], [3.89, 9.65, 4.09], [6.01, 2.63, 5.28], [2.56, 1.95, 5.74], [1.23, 3.27, 8.67]], "Ti": [[10.17, 0.99, 3.38], [9.6, 8.81, 2.31], [10.2, 6.32, 8.54], [2.73, 1.71, 10.8], [2.44, 0.84, 2.86], [5.1, 4.33, 10.74], [8.59, 0.67, 5.73], [1.14, 9.82, 1.38], [7.41, 9.2, 4.42], [3.69, 7.47, 0.26], [3.46, 6.41, 5.08], [10.94, 3.55, 0.96], [6.9, 5.93, 5.49], [3.2, 3.79, 2.68], [6.49, 6.68, 8.71]]}}, "density": {"method": "The volume that VASP's r²SCAN+rVV10 gave after the learned potential's quench.", "known_error": "It was 4% from the measured density (root mean square) in 45 oxide glasses and dense films.", "g_per_cm3": 4.86}, "thermal_conductivity": {"method": "Calculated by the harmonic theory of Allen and Feldman, in r²SCAN+rVV10 without spin, by our plane-wave PAW DFT code. That relaxed the cell's atoms again at its volume, to 0.003 eV/Å, and found its force constants by perturbation theory, at 500 eV and Γ. They were interpolated to 4×4×4 wavevectors, with the long-ranged forces of the Born charges. A mode's diffusivity sums its couplings to the others by the heat flux, and we gave that sum's delta function a Gaussian's standard deviation of 1.1 meV, which is four spacings of the lower half of the modes. The modes have Bose–Einstein statistics, and the structure is frozen at every temperature. Anharmonicity, the long free paths of sound waves, any electrons' heat and a film's interfaces are left out.", "known_error": "It usually reads low, and it failed its check on films. For about 55 bulk oxide glasses at room temperature, it gave a median 0.8 of the measured value, and 0.65 to 1.1 for eight in ten. About a quarter of those were measured as diffusivities, which we multiplied by our own heat capacities. For 19 oxide and nitride films the median was 0.8 too, but that range was 0.5 to 1.6, and it predicted the changes between one laboratory's films no better than assuming none. In–Zn and In–Ga–Zn oxides read 0.45 to 0.75, and no oxide of Hf or Zr could be checked. Other temperatures are nearly unchecked, and the cold values can be much lower still, as Si₃N₄'s was at 100 K.", "at_300_k_w_per_m_k": 0.793, "along_x_y_and_z_at_300_k_w_per_m_k": [0.824, 0.766, 0.788], "by_temperature_w_per_m_k": {"100 K": 0.38, "150 K": 0.537, "200 K": 0.65, "250 K": 0.732, "300 K": 0.793, "400 K": 0.873, "500 K": 0.921, "600 K": 0.951}}, "dielectric_response": {"method": "Perturbation theory in r²SCAN+rVV10 by our DFT code, on a shifted 2×2×2 mesh, with the ions' part from the harmonic modes at Γ. One soft mode can dominate that part in a cell.", "known_error": "These weren't themselves checked against measurements. In 356 oxide cells both constants were a median 2% above those of a method in VASP, whose static constant erred by about 25% against measured oxides. That one was 1.6 to 1.8 times too high for five of nine films with much La or Zr, and only 0.4 to 0.6 of the four highest measured constants, those of Nb₂O₅, SrTa₂O₆, LaLuO₃ and a bismuth borate.", "electronic_dielectric_constant": 4.16, "static_dielectric_constant": 15.5, "mean_born_charges_e": {"Ge": 3.98, "O": -2.33, "Ta": 6.01, "Ti": 5.04}}, "run_times": ["r²SCAN+rVV10 relaxation, perturbation theory with a field and Allen–Feldman sums in our DFT code (103 atoms): 677 s on 16 vCPUs (AMD EPYC)."]}